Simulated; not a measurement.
{"formula": "Ga2Cr4O9", "space_group": "P-3c1", "property": "band gap and magnetic moments under pressure", "method": {"name": "r²SCAN+U (U = 1 eV on Cr), from cells of slightly less and more volume with the shape and atoms relaxed, at 0 K", "program": "dft", "known_error": "In our tests of r²SCAN on nine mostly stiff crystals without moments, the gap's dE/d ln V was on average 1.0 eV from the measured one and its dE/dP 7 meV per GPa, though a soft crystal's error per GPa can be many times that, and those tests say nothing of a magnet's slopes."}, "notes": ["The remaining notes are on the crystal's structure and ground state.", "In our tests on oxides, the gap in r²SCAN with a U missed measured ones by 0.5 eV on average, and was about as often too wide as too narrow.", "r²SCAN+U can choose the wrong magnetic order, or give one to a crystal that really has none."], "structure": {"cell": {"a": 4.985, "c": 13.543}, "sites": [["Ga", "4c", 0, 0, 0.1478], ["Cr", "4d", "1/3", "2/3", 0.0139], ["Cr", "4d", "1/3", "2/3", 0.3167], ["O", "6f", 0.3031, 0, 0.25], ["O", "12g", 0.0284, 0.3601, 0.9165]], "relaxed_in": "r²SCAN+U (U = 1 eV on Cr)", "starting_structure": "a calculated one from the Alexandria database"}, "values": {"gap_slope_with_pressure_meV_per_GPa": 9.5, "gap_slope_with_log_volume_eV": -2.24, "least_direct_gap_slope_with_log_volume_eV": -2.24, "log_moment_slope_with_log_volume": 0.22, "hydrostatic_bulk_modulus_GPa": 235}, "ground_state": {"method": "r²SCAN+U", "program": "dft", "energy_above_hull_meV_per_atom": 17, "band_gap_eV": 2.83, "magnetic_order": "antiferromagnetic"}, "notes_on_the_results": {"notes": ["With 2% less and more volume (steps of 0.02 in ln V), and the shape and atoms relaxed, in the same magnetic order, the pressure changes by +4.91 and −4.50 GPa, which is a bulk modulus of 235 GPa. Each 1% of volume changes a by 0.31% and c by 0.37%.", "The r²SCAN+U gap changes by +45 meV when squeezed and by −45 meV when stretched, so dE/d ln V is −2.24 eV and dE/dP is 9.5 meV per GPa.", "The gap stays direct, so the least direct gap has nearly the same slope.", "The integral of the spin density's size, which is 0.82 μB per atom, changes by −0.43% when squeezed and by +0.44% when stretched, so d ln m/d ln V is 0.22."]}, "run_times": {"this_property": ["r²SCAN+U relaxation in a fixed cell, 5 runs (30 atoms, 144 k-points, spin-polarised): from 22 s (1 step) to 63 s (3 steps) on 16 vCPUs, summing to 3.6 min.", "r²SCAN+U single point with band energies, 3 runs (30 atoms, 144 k-points, bands at 15 k-points, spin-polarised): 23 to 33 s each on 16 vCPUs (AMD EPYC), summing to 81 s.", "Together these used 79 vCPU-minutes."]}}